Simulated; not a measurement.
{"series": "Guests making the same hops into vacancies of amorphous Ta₄N₅, in which only the guest changes", "guest": "Mo", "host": "amorphous Ta₄N₅", "what": "One Mo atom on a site of Ta, hopping into a vacancy of that site's element beside it. A real glass needn't diffuse by vacancies, which can close up, above all when it's warm.", "method": "Plane-wave PAW DFT in our DFT code, in neutral cells at the host's own lattice, with a Gaussian smearing of 0.1 eV and no vibrational terms. r²SCAN relaxed the atoms to about 0.025 eV/Å, and ran climbing-image elastic bands to 0.06, at the one k-point (¼, ¼, ¼) and without the program's default test that a top has only one unstable direction. Its energies are single points with a search for lower electronic states, on a shifted 2×2×2 mesh, with a smooth cutoff centred on 510 eV, and are extrapolated to no smearing. PBEsol and RPBE have the same structures, scaled to the host's volume in that functional, with no relaxation or search of their own, so a very low barrier can come out negative. They start from r²SCAN's state, or for a foreign guest from V to Ni afresh, with a moment on it.", "search": "The learned potential PET-MAD-S 1.6 tried 24 random vacancies, each with up to three of its nearest like atoms. 24 stayed open at both ends of a hop with a barrier, and each took its easiest such hop. r²SCAN ran 12 of them for the host's own atom, and these are among those that it confirmed. So they aren't a fair sample of all its sites, and probably favour that atom over a guest. A guest starts from that atom's band. The potential also relaxed three bowed paths for it, and r²SCAN ran the lowest that went another way, if that was about as low. Other neighbours' hops, and the vacancy's way back round the guest, weren't tried.", "definitions": "The substitution energy is that of exchanging a host atom for the guest, with both elements as reservoirs. It and the binding count from any lower state to which the host relaxed once its atom was put back (host_settled_by_eV). A vacancy's formation energy is against its own element too. The binding is positive where the guest makes the vacancy cheaper to form. The barrier is the path's top over its start. The activation over the host's own atom is the guest's barrier, less that atom's on the same hop and less the binding. An element's reference is its crystal, relaxed in each functional: body-centred cubic Mo; body-centred cubic Ta. A rate is (kT/h) exp(−barrier/kT), with that prefactor assumed, for a guest that is already at the start. It ignores the hop back, and so is no rate of diffusion. Neighbours lie within 0.45 Å of the sum of the two covalent radii. Charges and volumes are Bader's, and are null where the program warned of unstable basins at or beside the guest, and for Be, whose charges proved erratic. Moments are Hirshfeld's, and in a host that is otherwise no magnet a small one on the cell alone may be an artefact. atoms_near lists those within 3.6 Å of the guest, by their x, y and z from it in Å. band is at the one k-point, and gives each image's distance of the guest from its start in Å, and its energy in eV. Of the other bands, an unfinished one was usually stopped as too high, so its top is no saddle, and one to no well ends under 0.05 eV below its top. band's_warnings are the program's own codes. estimated_change_at_a_relaxed_volume_eV comes from the pressures and the bulk modulus, and isn't included in any value.", "lab_check": "This sort of host hasn't been checked. In metallic glasses, changes between guests in the main method's mean activation over the host's own atom missed those in measured activation energies of diffusion by 105% of their size.", "known_errors": "Sites differ, and one guest's barriers in one host scatter by a median 60% of their mean. A missed path leaves a barrier too high. Twice as many bowed paths from another seed moved 48 barriers by a mean of 0.000 eV (0.0% of their mean size). Going from the one k-point to the mesh moved 1309 barriers of voids and vacancies by a mean of 0.05 eV (5% of their mean size), and a 3×3×3 mesh then moved 16 voids' barriers by a mean of 0.02 eV (1% of their mean size). VASP's r²SCAN, on the same structures, differed from 23 barriers by a mean of 0.005 eV (0.5% of their mean size). The test of a top's order left 13 voids' barriers unchanged, 12 of them in metallic glasses. Three more, in trial cells of nitrides, gave no comparison, as the repeat found a lower start. No larger cell was tried.", "the_host": {"cells": "3 periodic cells with no surface, chosen from four or five for a low energy and no strong Bragg peak, though so small a cell can be partly ordered or demixed. Learned potentials quenched them from the melt (NEP89, under 1 GPa, at about 600 K/ps), with springs to keep hot anions from pairing. The learned PET-MAD-S 1.6 annealed each briefly and kept whichever of 330 or more local disturbances, swaps of unlike atoms among them, lowered it, and r²SCAN relaxed it to about zero stress. Such a glass can still settle further, and a deposited film can be more porous, less pure or crystalline.", "atoms_in_a_cell": {"N": 65, "Ta": 52}, "in_r²SCAN_without_spin": {"density_g_cm3": 12.26, "one_cell's_rough_bulk_modulus_GPa": 240, "states_at_the_Fermi_level_per_eV_and_atom": 0.22, "mean_Bader_charges_e": {"N": -1.66, "Ta": 2.08}}}, "over_the_hops": {"on_Ta_sites": {"substitution_energy_eV": {"count": 4, "mean": {"r²SCAN": 1.32, "PBEsol": 1.34, "RPBE": 1.24}, "r²SCAN's_range": [0.9, 1.68], "r²SCAN's_standard_error": 0.17, "methods'_agreement_beyond_0.05_eV": {"on_each_member's_sign": {"agree": 4, "disagree": 0}, "on_each_pair's_order": {"agree": 6, "disagree": 0}}}, "binding_to_the_vacancy_eV": {"count": 4, "mean": {"r²SCAN": -0.37, "PBEsol": -0.31, "RPBE": -0.28}, "r²SCAN's_range": [-0.52, -0.04], "r²SCAN's_standard_error": 0.11, "methods'_agreement_beyond_0.05_eV": {"on_each_member's_sign": {"agree": 3, "disagree": 0, "too_close_to_tell": 1}, "on_each_pair's_order": {"agree": 3, "disagree": 0, "too_close_to_tell": 3}}}, "barrier_eV": {"count": 4, "mean": {"r²SCAN": 0.99, "PBEsol": 1.03, "RPBE": 1.05}, "r²SCAN's_range": [0.51, 1.57], "r²SCAN's_standard_error": 0.24, "methods'_agreement_beyond_0.05_eV": {"on_each_member's_sign": {"agree": 4, "disagree": 0}, "on_each_pair's_order": {"agree": 5, "disagree": 0, "too_close_to_tell": 1}}}, "activation_over_the_host's_own_atom_eV": {"count": 4, "mean": {"r²SCAN": 0.45, "PBEsol": 0.39, "RPBE": 0.39}, "r²SCAN's_range": [0.22, 0.7], "r²SCAN's_standard_error": 0.1, "methods'_agreement_beyond_0.05_eV": {"on_each_member's_sign": {"agree": 3, "disagree": 0, "too_close_to_tell": 1}, "on_each_pair's_order": {"agree": 5, "disagree": 0, "too_close_to_tell": 1}}}}}, "hops": [{"hop": 1, "cell": 1, "between_sites_of": "Ta", "doubts": ["Some of these results are doubtful; see the notes after them."], "barrier_eV": {"r²SCAN": 1.19, "PBEsol": 1.42, "RPBE": 1.31}, "end_over_start_eV": {"r²SCAN": 0.54, "PBEsol": 0.49, "RPBE": 0.59}, "substitution_energy_eV": {"r²SCAN": 1.68, "PBEsol": 1.69, "RPBE": 1.58}, "binding_to_the_vacancy_eV": {"r²SCAN": -0.52, "PBEsol": -0.44, "RPBE": -0.4}, "activation_over_the_host's_own_atom_eV": {"r²SCAN": 0.37, "PBEsol": 0.37, "RPBE": 0.36}, "barrier_of_the_host's_own_atom_eV": {"r²SCAN": 1.34, "PBEsol": 1.49, "RPBE": 1.34}, "vacancy's_formation_energy_with_no_guest_eV": {"PBEsol": 1.95, "RPBE": 0.97}, "log10_of_the_hop's_rate_per_s": {"100 °C": {"r²SCAN": -3.2, "PBEsol": -6.3, "RPBE": -4.8, "spread": 3.1}, "400 °C": {"r²SCAN": 4.2, "PBEsol": 2.5, "RPBE": 3.4, "spread": 1.7}}, "in_r²SCAN": {"with_no_vacancy": {"distance_from_the_site_Å": 0.2, "neighbours": {"N": {"count": 6, "shortest_Å": 2.07, "mean_Å": 2.21}, "Ta": {"count": 9, "shortest_Å": 2.83, "mean_Å": 3.2}}, "charge_e": 1.44, "volume_Å³": 13.0, "moment_μB": 0.0}, "at_the_start": {"neighbours": {"N": {"count": 6, "shortest_Å": 1.95, "mean_Å": 2.22}, "Ta": {"count": 7, "shortest_Å": 2.77, "mean_Å": 3.22}}, "charge_e": 1.68, "volume_Å³": 12.9, "moment_μB": 0.0, "atoms_near": "N -1.41 1.10 -0.79; N -0.36 -1.28 1.50; N -0.07 1.36 1.56; N 1.43 1.11 -1.19; N 1.57 -1.63 -0.93; N -1.22 -2.19 -0.88; Ta 1.76 1.99 0.79; Ta 0.25 -2.96 0.36; Ta 0.62 -0.02 2.94; Ta -0.09 2.67 -1.52; N -0.39 -0.58 -3.22; Ta 3.26 -0.17 -0.85"}, "at_the_top": {"neighbours": {"N": {"count": 5, "shortest_Å": 1.88, "mean_Å": 2.14}, "Ta": {"count": 7, "shortest_Å": 3.09, "mean_Å": 3.29}}, "charge_e": 1.86, "volume_Å³": 12.9, "moment_μB": 1.3, "cell's_moment_μB": 1.2, "moment's_size_in_each_method_μB": {"r²SCAN": 1.3, "PBEsol": 0.5, "RPBE": 1.0}, "atoms_near": "N -0.81 1.40 -0.96; N 0.51 -1.31 1.50; N 0.68 1.46 1.42; N -0.44 -1.95 -0.91; N -2.02 -0.10 1.36; N 2.17 1.26 -1.23; Ta 1.19 -2.85 0.13; Ta -1.30 -1.51 2.43; Ta 1.52 0.08 2.79; N 2.51 -1.67 -1.14; Ta 0.62 2.83 -1.66; Ta 2.54 2.13 0.58; Ta -1.57 1.43 2.69; N 0.50 -0.45 -3.36; Ta -1.10 1.03 -3.13; N -1.85 2.79 1.26"}, "moving_most_across_the_top": "the guest", "at_the_end": {"neighbours": {"N": {"count": 5, "shortest_Å": 1.88, "mean_Å": 2.07}, "Ta": {"count": 8, "shortest_Å": 2.93, "mean_Å": 3.27}}, "charge_e": 1.86, "volume_Å³": 12.3, "moment_μB": 0.5, "cell's_moment_μB": 0.4, "moment's_size_in_each_method_μB": {"r²SCAN": 0.5, "PBEsol": 0.0, "RPBE": 0.0}}, "jump_Å": 1.98, "neighbours_left_behind": 8, "other_atoms_that_moved_over_1_Å": [], "band": [[0.0, 0.0], [0.2, 0.18], [0.4, 0.78], [0.9], [1.4, 0.79], [1.5, 0.7], [1.7, 0.82], [2.0, 0.65]], "moved_with_spin": false, "rise_in_the_cell's_pressure_from_start_to_top_GPa": 0.2, "estimated_change_at_a_relaxed_volume_eV": {"barrier": 0.0}}, "notes_on_the_results": {"doubts": ["The single points' electronic states put r²SCAN's barrier about 0.2 eV lower than those in which the atoms were moved."]}}, {"hop": 2, "cell": 1, "between_sites_of": "Ta", "barrier_eV": {"r²SCAN": 0.51, "PBEsol": 0.53, "RPBE": 0.68}, "end_over_start_eV": {"PBEsol": -1.49, "RPBE": -1.25}, "substitution_energy_eV": {"r²SCAN": 0.9, "PBEsol": 0.99, "RPBE": 0.88}, "binding_to_the_vacancy_eV": {"r²SCAN": -0.42, "PBEsol": -0.37, "RPBE": -0.39}, "activation_over_the_host's_own_atom_eV": {"r²SCAN": 0.7, "PBEsol": 0.67, "RPBE": 0.71}, "barrier_of_the_host's_own_atom_eV": {"r²SCAN": 0.24, "PBEsol": 0.23, "RPBE": 0.36}, "vacancy's_formation_energy_with_no_guest_eV": {"r²SCAN": 3.36, "PBEsol": 3.97, "RPBE": 2.84}, "log10_of_the_hop's_rate_per_s": {"100 °C": {"r²SCAN": 5.9, "PBEsol": 5.7, "RPBE": 3.7, "spread": 2.2}, "400 °C": {"r²SCAN": 9.3, "PBEsol": 9.2, "RPBE": 8.1, "spread": 1.2}}, "in_r²SCAN": {"with_no_vacancy": {"distance_from_the_site_Å": 0.0, "neighbours": {"N": {"count": 5, "shortest_Å": 2.17, "mean_Å": 2.26}, "Ta": {"count": 9, "shortest_Å": 2.61, "mean_Å": 3.17}}, "charge_e": 0.92, "volume_Å³": 15.0, "moment_μB": 0.0}, "at_the_start": {"neighbours": {"N": {"count": 5, "shortest_Å": 2.0, "mean_Å": 2.25}, "Ta": {"count": 9, "shortest_Å": 2.64, "mean_Å": 3.23}}, "charge_e": 1.1, "volume_Å³": 14.8, "moment_μB": 0.0, "atoms_near": "N 0.64 -1.88 -0.24; N 1.48 -0.08 1.54; N 1.45 1.58 -0.61; N -0.97 -0.31 -2.18; N -2.14 -1.15 0.48; Ta -2.42 0.91 0.55; Ta 0.86 0.77 -2.45; Ta -2.07 -1.82 -1.39; Ta 2.26 1.85 1.28; Ta 2.06 -2.32 -1.27; Ta 0.27 3.34 -0.51; N -0.42 2.41 -2.37; Ta -2.20 1.54 -2.24; N 2.00 -0.99 -2.77; Ta 0.90 -0.20 3.46; Ta -0.33 2.58 2.47"}, "at_the_top": {"neighbours": {"N": {"count": 4, "shortest_Å": 2.07, "mean_Å": 2.14}, "Ta": {"count": 6, "shortest_Å": 2.7, "mean_Å": 3.13}}, "charge_e": 1.16, "volume_Å³": 15.5, "moment_μB": 0.6, "cell's_moment_μB": 0.8, "moment's_size_in_each_method_μB": {"r²SCAN": 0.6, "PBEsol": 0.0, "RPBE": 0.0}, "atoms_near": "N 0.56 -1.97 -0.29; N -2.01 -0.57 0.15; N 1.64 0.62 1.19; N -0.89 0.39 -2.07; Ta -2.21 1.54 0.17; Ta 0.96 1.30 -2.40; N -0.30 -0.84 2.86; Ta -2.07 -1.24 -1.83; Ta 2.08 -1.71 -1.43; N 1.82 2.53 -0.93; Ta 1.06 0.58 3.21"}, "moving_most_across_the_top": "N, 2.3 Å from the guest", "at_the_end": {"neighbours": {"N": {"count": 5, "shortest_Å": 1.96, "mean_Å": 2.07}, "Ta": {"count": 6, "shortest_Å": 2.78, "mean_Å": 3.12}}, "charge_e": 1.73, "volume_Å³": 12.6, "moment_μB": 0.0}, "jump_Å": 3.02, "neighbours_left_behind": 10, "other_atoms_that_moved_over_1_Å": [], "band": [[0.0, 0.0], [0.4, 0.32], [0.8, 0.49], [1.0, -0.1], [1.3, -0.26], [1.7, -0.31], [1.8, -0.4], [1.8, -0.58], [1.9, -0.56], [2.5, -0.25], [3.0, -1.5]], "moved_with_spin": false, "estimated_change_at_a_relaxed_volume_eV": {"barrier": -0.01}}}, {"hop": 3, "cell": 3, "between_sites_of": "Ta", "barrier_eV": {"r²SCAN": 0.7, "PBEsol": 0.72, "RPBE": 0.85}, "end_over_start_eV": {"r²SCAN": 0.04, "PBEsol": 0.09, "RPBE": 0.24}, "substitution_energy_eV": {"r²SCAN": 1.48, "PBEsol": 1.42, "RPBE": 1.36}, "binding_to_the_vacancy_eV": {"r²SCAN": -0.51, "PBEsol": -0.37, "RPBE": -0.39}, "activation_over_the_host's_own_atom_eV": {"r²SCAN": 0.52, "PBEsol": 0.41, "RPBE": 0.45}, "barrier_of_the_host's_own_atom_eV": {"r²SCAN": 0.69, "PBEsol": 0.67, "RPBE": 0.8}, "vacancy's_formation_energy_with_no_guest_eV": {"r²SCAN": 1.88, "PBEsol": 2.37, "RPBE": 1.44}, "log10_of_the_hop's_rate_per_s": {"100 °C": {"r²SCAN": 3.5, "PBEsol": 3.2, "RPBE": 1.4, "spread": 2.1}, "400 °C": {"r²SCAN": 7.9, "PBEsol": 7.8, "RPBE": 6.8, "spread": 1.1}}, "in_r²SCAN": {"with_no_vacancy": {"distance_from_the_site_Å": 0.1, "neighbours": {"N": {"count": 5, "shortest_Å": 1.97, "mean_Å": 2.13}, "Ta": {"count": 8, "shortest_Å": 2.65, "mean_Å": 3.11}}, "charge_e": 1.34, "volume_Å³": 13.0, "moment_μB": 0.0}, "at_the_start": {"neighbours": {"N": {"count": 5, "shortest_Å": 1.94, "mean_Å": 2.08}, "Ta": {"count": 7, "shortest_Å": 2.69, "mean_Å": 3.15}}, "charge_e": 1.65, "volume_Å³": 12.5, "moment_μB": 0.0, "atoms_near": "N 1.15 -0.16 -1.55; N 0.15 1.46 1.30; N 1.35 -0.74 1.42; N -0.91 1.51 -1.30; N -0.73 -2.08 -0.05; Ta -2.41 -1.03 0.58; Ta 0.51 -2.49 1.48; Ta -2.64 1.49 -0.28; Ta 0.70 0.26 2.95; Ta 0.22 0.94 -2.95; N -2.69 0.85 1.81; N 2.84 2.10 0.30"}, "at_the_top": {"neighbours": {"N": {"count": 5, "shortest_Å": 1.86, "mean_Å": 2.13}, "Ta": {"count": 6, "shortest_Å": 2.95, "mean_Å": 3.21}}, "charge_e": 1.89, "volume_Å³": 12.7, "moment_μB": 0.0, "cell's_moment_μB": 0.4, "atoms_near": "N 0.47 -0.04 -1.80; N 0.73 -0.87 1.54; N -0.79 1.30 1.24; N -1.40 -2.01 -0.10; N 1.69 1.77 0.17; N -1.85 1.50 -1.53; Ta -0.19 0.18 2.94; Ta -0.30 -2.60 1.45; N 2.50 -1.50 -1.03; Ta 0.53 2.79 1.69; Ta -3.05 -1.17 0.53; Ta -0.70 0.92 -3.12; Ta 1.32 -1.66 -2.63"}, "moving_most_across_the_top": "the guest", "at_the_end": {"neighbours": {"N": {"count": 5, "shortest_Å": 1.89, "mean_Å": 2.04}, "Ta": {"count": 7, "shortest_Å": 2.87, "mean_Å": 3.3}}, "charge_e": 2.03, "volume_Å³": 11.6, "moment_μB": 0.6, "cell's_moment_μB": 0.7, "moment's_size_in_each_method_μB": {"r²SCAN": 0.6, "PBEsol": 0.0, "RPBE": 0.4}}, "jump_Å": 1.79, "neighbours_left_behind": 6, "other_atoms_that_moved_over_1_Å": [], "band": [[0.0, 0.0], [0.2, 0.1], [0.5, 0.42], [0.9, 0.76], [1.4, 0.47], [1.6, 0.2], [1.8, 0.1]], "moved_with_spin": false, "rise_in_the_cell's_pressure_from_start_to_top_GPa": -0.92, "estimated_change_at_a_relaxed_volume_eV": {"barrier": -0.02}}}, {"hop": 4, "cell": 3, "between_sites_of": "Ta", "barrier_eV": {"r²SCAN": 1.57, "PBEsol": 1.44, "RPBE": 1.37}, "end_over_start_eV": {"r²SCAN": -0.19, "PBEsol": -0.51, "RPBE": -0.21}, "substitution_energy_eV": {"r²SCAN": 1.24, "PBEsol": 1.24, "RPBE": 1.16}, "binding_to_the_vacancy_eV": {"r²SCAN": -0.04, "PBEsol": -0.06, "RPBE": 0.05}, "activation_over_the_host's_own_atom_eV": {"r²SCAN": 0.22, "PBEsol": 0.1, "RPBE": 0.04}, "barrier_of_the_host's_own_atom_eV": {"r²SCAN": 1.38, "PBEsol": 1.4, "RPBE": 1.28}, "vacancy's_formation_energy_with_no_guest_eV": {"r²SCAN": 1.38, "PBEsol": 1.85, "RPBE": 1.02}, "log10_of_the_hop's_rate_per_s": {"100 °C": {"r²SCAN": -8.3, "PBEsol": -6.5, "RPBE": -5.7, "spread": 2.6}, "400 °C": {"r²SCAN": 1.4, "PBEsol": 2.4, "RPBE": 2.9, "spread": 1.5}}, "in_r²SCAN": {"with_no_vacancy": {"distance_from_the_site_Å": 0.1, "neighbours": {"N": {"count": 6, "shortest_Å": 2.09, "mean_Å": 2.24}, "Ta": {"count": 8, "shortest_Å": 2.79, "mean_Å": 3.06}}, "charge_e": 1.28, "volume_Å³": 13.3, "moment_μB": 0.0}, "at_the_start": {"neighbours": {"N": {"count": 6, "shortest_Å": 2.06, "mean_Å": 2.25}, "Ta": {"count": 7, "shortest_Å": 2.72, "mean_Å": 3.03}}, "charge_e": 1.32, "volume_Å³": 13.6, "moment_μB": 0.0}, "at_the_top": {"neighbours": {"N": {"count": 4, "shortest_Å": 1.98, "mean_Å": 2.09}, "Ta": {"count": 5, "shortest_Å": 2.55, "mean_Å": 2.85}}, "charge_e": 1.29, "volume_Å³": 13.6, "moment_μB": 0.8, "cell's_moment_μB": 1.0, "moment's_size_in_each_method_μB": {"r²SCAN": 0.8, "PBEsol": 0.3, "RPBE": 0.6}}, "moving_most_across_the_top": "the guest", "at_the_end": {"neighbours": {"N": {"count": 5, "shortest_Å": 1.94, "mean_Å": 2.05}, "Ta": {"count": 7, "shortest_Å": 2.83, "mean_Å": 3.08}}, "charge_e": 1.8, "volume_Å³": 11.5, "moment_μB": 0.0}, "jump_Å": 2.55, "neighbours_left_behind": 8, "other_atoms_that_moved_over_1_Å": [], "band": [[0.0, 0.0], [0.2, 0.36], [0.8, 1.1], [1.2, 1.6], [1.6, 1.33], [2.2, 0.66], [2.5, 0.01], [2.5, -0.17]], "moved_with_spin": false, "rise_in_the_cell's_pressure_from_start_to_top_GPa": 0.55, "estimated_change_at_a_relaxed_volume_eV": {"barrier": -0.01}}}], "run_times": ["r²SCAN relaxations and elastic bands in our DFT code, for a hop into a vacancy, 8 runs (116 atoms): 34 to 70 s each on one H200.", "searches for lower electronic states, and single points in r²SCAN, PBEsol and RPBE, in our DFT code, 13 runs (116 to 117 atoms): 42 to 422 s each on one H200.", "a search for paths on the learned potential PET-MAD-S 1.6, 4 runs (116 atoms): 444 to 585 s each on 4 vCPUs (Intel Xeon).", "r²SCAN relaxations in our DFT code, of a guest on the host's site, 4 runs (117 atoms): 243 to 379 s each on 8 vCPUs (AMD EPYC, Intel Xeon).", "r²SCAN relaxation of an element's crystal in our DFT code, 2 runs (1 atoms): 9 to 11 s each on 8 vCPUs (AMD EPYC).", "PBEsol relaxation of an element's crystal in our DFT code, 2 runs (1 atoms): 7 to 8 s each on 8 vCPUs (AMD EPYC).", "RPBE relaxation of an element's crystal in our DFT code, 2 runs (1 atoms): 6 to 9 s each on 8 vCPUs (AMD EPYC).", "searches for lower electronic states, and single points in r²SCAN, PBEsol and RPBE, in our DFT code, 2 runs (117 atoms): 46 to 49 s each on one H100."]}